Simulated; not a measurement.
{"step": "CCC(CH2)CO* → CH2CCC* + CO*", "face": "Ru(10-15)", "about": "Part of a network of reactions for the thermal atomic layer deposition of Ru on itself. The slab was cut from the crystal at rev-vdW-DF2's lattice (a = 2.711, c = 4.276 Å), and is 7.2 Å thick, with its lowest 50% of atoms held. It has narrow (0001) terraces, between steps of both close-packed sorts. In rev-vdW-DF2's tests of this slab with Cl, CO and an adatom, a finer k-mesh than the energies' moved an energy of adsorption by up to 0.01 eV (0.6%), a wider cell (where the site was the same) by 0.01 eV (0.6%), and more held layers by 0.13 eV (7.0%), where the percentages are of those energies' mean size.", "method": "Plane-wave PAW DFT in our DFT code. rev-vdW-DF2 made the structures and vibrations, from starts that learned potentials proposed, and r²SCAN+rVV10, optB88-vdW and RPBE are single points on those structures. optB88-vdW is close kin to rev-vdW-DF2, so their agreement shows little, and RPBE has no dispersion, so it binds large fragments too weakly. A star marks what is adsorbed. Each fragment is alone in its cell on a clean face, where a film that grows is crowded and rough. Energies are electronic, with no zero-point energy unless they say so. The slab is Ru80, with its lowest 40 atoms held, in a cell of 1.35 nm² by 22.5 Å, with a dipole correction. Its k-mesh is 2×2 shifted for structures and 3×3 for energies, which are extrapolated from a Gaussian smearing of 0.2 eV. Each energy had a search for lower electronic states. rev-vdW-DF2's also tested for a magnet, and the other methods have spin only where it found one. Wavenumbers are with the slab held still, so by the reduced mass the stretch of a bond to one of its atoms is too low, by up to about half where that atom is much the lighter. Reactants and products are each at their lowest found, and apart, from runs that aren't among those timed here. Atoms count as bonded within 1.22 times the sum of their covalent radii plus 0.1 Å, and hollows of different stacking aren't told apart.", "search": "The learned potential PET-MAD began 18 scans and 40 guesses with the bonds half made, and refined the lowest, which it also tried at 24 other places. Another learned potential climbed from 32 copies of the lowest tops. DFT tried 4 of the lowest paths, and a lower one may exist. Moves between sites and conformers are taken to be faster than the step. One calculator jumped between all these structures, which is the likely cause of any warning on its trajectory's energy.", "known_errors": ["Against 15 barriers of small molecules on Ru, Rh, Ir and NiAl, derived from measurements (three are those of functionals that match molecular beams, one of them RPBE), the mean absolute error was 0.41 eV (46% of the mean size) in rev-vdW-DF2, 0.50 (55%) in r²SCAN+rVV10, 0.35 (39%) in optB88-vdW and 0.16 (18%) in RPBE. On average rev-vdW-DF2 put the 7 from the gas 0.56 eV (77%) too low, the 5 splittings on the surface 0.29 eV (31%) too low and the 3 recombinations 0.28 eV (22%) too high. In rev-vdW-DF2, 29 differences between them of over 0.2 eV (0.87 on average) were 58% off, and 86% had the right sign. So rev-vdW-DF2 missed our pass mark (0.2 eV and 25%, with differences under 50% off and 85% right in sign). RPBE met it. Trends between faces are barely tested. No measured case had a halogen, a precursor or a large ligand, or was on Mo or a silicide.", "A random 162 steps were searched again on PET-MAD alone, about three times as hard and from another seed. In rev-vdW-DF2 its top was over 0.1 eV lower (about 14% of a typical barrier) in 24, and that much higher in 11. Only 10 of the lower ones were converged saddles that lead to the products, and those were at most 0.5 eV lower.", "As a test of the program alone, VASP made r²SCAN+rVV10 single points on the same structures for 1099 steps of smaller fragments without spin. Its barriers differed from our DFT code's by a mean 0.004 eV (0.6% of their mean size), and by at most 0.03."], "outcome": "The top is a saddle that was converged on DFT's forces, with a negative curvature along its mode. DFT relaxations from its two sides gave the structures before and after it. Those could stop at 0.05 eV/Å, so either may be a shelf and no true minimum.", "top_above_the_reactants_eV": {"rev-vdW-DF2": 0.94, "r²SCAN+rVV10": 1.02, "optB88-vdW": 0.86, "RPBE": 0.54, "range": "0.48 eV, 57% of their mean size (0.16 eV without RPBE)"}, "reaction_energy_eV": {"rev-vdW-DF2": -0.39, "r²SCAN+rVV10": -0.46, "optB88-vdW": -0.4, "RPBE": -0.53, "range": "0.14 eV, 31% of their mean size (0.07 eV without RPBE)", "signs": "agree"}, "rates": {"about": "By transition-state theory, at kT/h over the highest in free energy of the top and the two sides, with no tunnelling, diffusion or count of equivalent paths. Where two fragments meet, a constant is per site, and is to be multiplied by both coverages. The adsorbate's atoms vibrate harmonically on a rigid slab, with imaginary modes and those under 50 cm⁻¹ raised to that, which understates the entropy of what is loosely bound.", "°C": [200, 300, 400], "forward": {"rev-vdW-DF2_zero_point_change_to_the_top_eV": -0.06, "rev-vdW-DF2_prefactor_over_the_top_at_300_°C_per_s": "5.2e+13", "log10_rate_constant_per_s": {"rev-vdW-DF2": [4.3, 6.0, 7.2], "r²SCAN+rVV10": [3.4, 5.3, 6.6], "optB88-vdW": [5.1, 6.7, 7.8], "RPBE": [8.6, 9.5, 10.2], "range": [5.2, 4.2, 3.6], "range_without_RPBE": [1.7, 1.4, 1.2]}}, "backward": {"rev-vdW-DF2_zero_point_change_to_the_top_eV": 0.0, "rev-vdW-DF2_prefactor_over_the_top_at_300_°C_per_s": "1.4e+13", "log10_rate_constant_per_s": {"rev-vdW-DF2": [-1.1, 1.4, 3.2], "r²SCAN+rVV10": [-2.7, 0.1, 2.0], "optB88-vdW": [-0.3, 2.1, 3.7], "RPBE": [1.7, 3.7, 5.1], "range": [4.4, 3.6, 3.1], "range_without_RPBE": [2.4, 2.0, 1.7]}}}, "in_rev-vdW-DF2": {"apart": {"CCC(CH2)CO*": "C to 4 Ru; C to 2 Ru (×2); C to 1 Ru (×2); O to 1 Ru", "CH2CCC*": "C to 3 Ru; C to 2 Ru (×2); C to 1 Ru", "CO*": "C to 3 Ru; O to 2 Ru"}, "along_the_path": {"before": {"eV_against_the_top_on_the_structures_mesh": -0.06, "parting_C3–C7_Å": 1.52, "bonded": "C to 3 Ru; C to 2 Ru (×2); C to 1 Ru (×2)"}, "top": {"eV_against_the_top_on_the_structures_mesh": 0.0, "parting_C3–C7_Å": 1.72, "bonded": "C to 3 Ru; C to 2 Ru (×2); C to 1 Ru (×2)"}, "after": {"eV_against_the_top_on_the_structures_mesh": -0.96, "parting_C3–C7_Å": 2.97, "bonded": "C to 3 Ru; C to 2 Ru (×3); C to 1 Ru"}}, "at_the_top": {"bonds_to_the_slab_Å": {"C1–Ru(s)": [1.95, 2.1, 2.21], "C2–Ru(s)": [2.2, 2.24], "C3–Ru(s)": [2.25, 2.35], "C4–Ru(s)": [2.13], "C7–Ru(s)": [1.92]}, "own_bonds_Å": {"C1–C2": 1.37, "C2–C3": 1.45, "C3–C4": 1.44, "C4–H5": 1.1, "C4–H6": 1.09, "C3–C7": 1.72, "C7–O8": 1.19}, "bader_charge_e": -1.14, "bader_charges_e": {"C1": -0.45, "C2": -0.3, "C3": -0.15, "C4": -0.14, "H5": 0.06, "H6": 0.06, "C7": 0.85, "O8": -1.07}, "work_function_eV": {"clean": 4.87, "with_it": 5.12}, "d_band_centre_of_the_bonded_atoms_when_clean_eV": -1.45, "largest_move_of_a_slab_atom_Å": 0.16, "wavenumbers_cm-1": "329i 60 116 217 255 296 301 334 369 410 453 497 535 598 638 824 884 1040 1206 1388 1432 1782 2988 3071", "structure_Å": "C1 0.00 0.00 0.34; C2 0.97 -0.96 0.43; C3 2.22 -1.17 1.14; C4 2.67 -2.39 1.75; H5 3.41 -2.29 2.56; H6 1.93 -3.19 1.88; C7 2.89 0.26 1.81; O8 2.77 0.58 2.94; Ru(s) 1.20 0.06 -1.51; Ru(s) -1.21 1.16 -0.66; Ru(s) -0.88 -1.64 -0.63; Ru(s) 3.43 0.32 -0.04; Ru(s) 3.75 -2.45 -0.08"}}, "run_times": ["a search for a fragment's poses with the learned potential PET-MAD (88 atoms): 609 s on 16 vCPUs (AMD EPYC).", "a search for a step's saddles with the learned potential PET-MAD (88 atoms): 558 s on 16 vCPUs (Intel Xeon).", "rev-vdW-DF2 search for a saddle and its ends in our DFT code, with the learned potential PET-MAD choosing the steps, 2 runs (88 atoms): 2,243 to 3,470 s each on 16 vCPUs (Intel Xeon).", "rev-vdW-DF2 relaxation of a slab in our DFT code (80 atoms): 45 s on 16 vCPUs (AMD EPYC).", "rev-vdW-DF2 single point on a slab in our DFT code, with a search for lower electronic states, 3 runs (80 to 88 atoms): 29 to 1,548 s each on 16 vCPUs (AMD EPYC, Intel Xeon).", "r²SCAN+rVV10 single point on a slab in our DFT code, with a search for lower electronic states, 2 runs (80 to 88 atoms): 156 to 432 s each on 16 vCPUs (AMD EPYC, Intel Xeon).", "optB88-vdW single point on a slab in our DFT code, with a search for lower electronic states, 2 runs (80 to 88 atoms): 54 to 81 s each on 16 vCPUs (AMD EPYC, Intel Xeon).", "RPBE single point on a slab in our DFT code, with a search for lower electronic states, 2 runs (80 to 88 atoms): 37 to 100 s each on 16 vCPUs (AMD EPYC, Intel Xeon).", "searches for saddles and their ends with a learned potential, and not DFT (88 atoms): 45 s on one shared H100.", "rev-vdW-DF2 force constants of an adsorbate by finite differences in our DFT code, 2 runs (88 atoms): 467 to 571 s each on 16 vCPUs (AMD EPYC)."]}